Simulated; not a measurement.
{"formula": "Ni2IrAu", "space_group": "P4/mmm", "property": "magnetocrystalline anisotropy and orbital moments", "method": {"name": "r²SCAN with spin–orbit coupling, in the projected form, by second variation, summed by tetrahedra", "program": "dft", "known_error": "On 20 ferromagnetic metals in our tests, given their measured structures and orders, it had the measured easy direction for 16 and the anisotropy constant within a factor of two for 10, but another order can reverse its sign. r²SCAN has no unique form for spins that can tilt. On 60 random magnets with small cells, in the DFT code but with smearing, older PAW data and coarser k-meshes, the spin–orbit part in its multicollinear form, which we trust less, differed from the projected form's by a median of 21%, and had the other sign for 6. In the projected form, second variation came within 10% of self-consistent runs for 56 of the 58 of those that had both."}, "notes": ["With so heavy an element, second variation can be a third off a self-consistent result.", "The anisotropy is for 0 K, and includes the dipolar energy. We haven't tested the orbital moments against measurements.", "The remaining notes are on the crystal's structure and ground state.", "r²SCAN can give a metal moments that are too large, or that the real one lacks, and can choose the wrong order."], "caution": "The crystal's structure or ground state is in some doubt; see the notes after the results.", "structure": {"cell": {"a": 2.71, "c": 7.242}, "sites": [["Ni", "2g", 0, 0, 0.2345], ["Ir", "1c", 0.5, 0.5, 0], ["Au", "1d", 0.5, 0.5, 0.5]], "relaxed_in": "r²SCAN", "starting_structure": "a calculated one from the Alexandria database"}, "values": {"anisotropy_constant_MJ_per_m3": -6.26, "anisotropy_energy_meV_per_magnetic_atom": -0.69, "easy_plane_at_right_angles_to": "c", "direction_is_clear_of_the_k_point_error": true, "orbital_moments_μB": {"spins along c": {"Ni": 0.029, "Ir": 0.112}, "spins along a": {"Ni": 0.021, "Ir": 0.079}}}, "ground_state": {"method": "r²SCAN", "program": "dft", "energy_above_hull_meV_per_atom": 88, "magnetic_order": "antiferromagnetic", "kind_of_order_is_decided_in_this_method": false}, "notes_on_the_results": {"notes": ["In the calculated order, spins are parallel out to 3.40 Å, and opposed in 1/5 of the Ni–Ni pairs at 3.84 Å and in none at 4.35 Å. The real crystal's pattern can be another.", "Spin–orbit coupling is added to the collinear state by second variation. In r²SCAN the spin moments within atomic spheres are Ni ±0.70, Ir ±0.63 μB. The magnetic atoms are taken to be those of Ni and Ir.", "The spins lie in the plane at right angles to c. Along c they cost 0.69 meV per magnetic atom more, so K = −6.26 MJ/m³, to within about 0.75 from the k-points and how they are summed. Within the plane, a is easier than [110] by 0.14 meV per magnetic atom.", "In meV per magnetic atom, the energy along a less that along c is made of −0.52 from spin–orbit coupling in second variation with smearing, −0.17 from removing the smearing and −0.01 from the dipolar fields between the atoms (without a sample's shape). Half the change in each element's spin–orbit energy is Ni −0.16, Ir −0.38, Au +0.08. That splits what two elements cause together equally between them, and would add up to the first part if second order were exact.", "Orbital moments are means over a site's atoms, projected on orthogonalised (Löwdin) atomic orbitals, in second variation, and positive where parallel to the atom's spin.", "The dipolar part is summed over the spin density of the run without spin–orbit coupling. It leaves out each atom's field on itself, taking an atom to be all the points that lie nearest to it.", "In its projected form, r²SCAN sees the spin density only along the direction that is being tested, so a tilt of the spins away from that direction has no exchange field.", "The finest k-mesh has 10,800 points. The directions' energies are summed on it by tetrahedra, which have no smearing but converge more slowly with the k-mesh. The density, the spin and orbital moments and the elements' shares have a Gaussian smearing of 0.1 eV. The PAW data and the cutoff, of 627 eV, are the defaults of the DFT code.", "The remaining notes are on the crystal's structure and ground state.", "The magnetic order is undecided, since the lowest states are too close to rank with confidence."]}, "run_times": {"this_property": ["r²SCAN single point (8 atoms, 400 k-points, spin-polarised): 16 s on 4 vCPUs (AMD EPYC).", "NumPy and SciPy, dipolar sum over the spin density: 2 s on 4 vCPUs (AMD EPYC).", "r²SCAN single point with force-theorem magnetic anisotropy, continued from the converged state, 2 runs (8 atoms, 400 k-points, spin-polarised): 2.5 min (3,200-point k-mesh for the non-self-consistent bands) and 5.0 min (10,800-point k-mesh for the non-self-consistent bands) on 4 vCPUs (AMD EPYC).", "Together these used 31 vCPU-minutes."]}}